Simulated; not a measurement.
{"formula": "BaBi2SnS6", "space_group": "R3", "property": "relaxed structure and formation energy", "method": {"name": "r²SCAN+rVV10", "program": "dft"}, "notes": ["A learned potential took the relaxation's first steps, and DFT finished it. No distortion of lower symmetry was looked for, except any that an order of spins or orbitals brings, so the crystal may be unstable against one.", "The values with spin–orbit coupling rest on a further run, with no atom moved. All the others leave it out. In our tests on four compounds of Pb, formation energies lay 0.12 eV per atom below measured enthalpies on average without the coupling, and 0.03 below with it.", "The hull is built from a list of measured and predicted phases of these elements, in the same method. Most of those were relaxed by a learned potential and then loosely by DFT, which in a few left the potential's cell as it was.", "Without spin–orbit coupling, which lowers free atoms of Tl, Pb, Bi and Po, the cohesive energy is too high.", "A label such as Bi1 counts that element's sites, in the structure's order.", "Our list of phases has no other structure of this formula, so none was compared.", "Without spin–orbit coupling, the gap in r²SCAN+rVV10 of a compound of Pb, Bi or Po can be far wider than the real one, as it is in PbTe and Bi₂Te₃.", "With spin–orbit coupling a gap in r²SCAN+rVV10 is usually too narrow, so it needn't be nearer the real one than the gap without."], "values": {"formation_energy_eV_per_atom": -0.803, "energy_above_hull_meV_per_atom": 112, "cohesive_energy_eV_per_atom": 3.73, "band_gap_eV": 1.08, "gap_is_direct": false, "least_direct_gap_eV": 1.53, "density_g_per_cm3": 5.28, "volume_Å3_per_atom": 27.26, "magnetic_order": "none", "formation_energy_with_spin_orbit_eV_per_atom": -0.734, "band_gap_with_spin_orbit_eV": 0.8, "least_direct_gap_with_spin_orbit_eV": 1.03, "dimensions_of_bonding": 3, "is_polar": true, "nearest_neighbours_Å": {"Sn–S": 2.58, "Bi–S": 2.72, "Ba–S": 3.02}, "neighbours": {"Ba": "6 S (3 at 3.02 and 3 at 3.29 Å) [BaS₆ octahedron, angles 76 to 111°]", "Bi1": "6 S (3 at 2.72 and 3 at 2.87 Å) [BiS₆ octahedron, angles 77 to 98°]", "Bi2": "6 S (3 at 2.80 and 3 at 2.84 Å) [BiS₆ octahedron, angles 73 to 104°]", "Sn": "6 S (3 at 2.58 and 3 at 2.59 Å) [SnS₆ octahedron, angles 82 to 99°]", "S1": "1 Sn at 2.58 Å, 2 Bi at 2.80 and 2.87 Å and 1 Ba at 3.29 Å", "S2": "1 Sn at 2.59 Å, 2 Bi at 2.72 and 2.84 Å and 1 Ba at 3.02 Å"}, "shortest_distances_of_other_pairs_Å": {"Bi–Sn": 3.76, "Ba–Bi": 3.98}, "lowest_mixture_of_other_formulas": [{"formula": "BaBi2S4", "space_group": "P-6", "share_of_atoms": 0.7, "formation_energy_eV_per_atom": -1.084, "structure_is_from": "the Materials Project"}, {"formula": "SnS2", "space_group": "P-3m1", "share_of_atoms": 0.3, "formation_energy_eV_per_atom": -0.521, "structure_is_from": "the Materials Project"}], "energy_above_that_mixture_meV_per_atom": 112}, "structure": {"cell": {"a": 7.082, "c": 18.831}, "sites": [["Ba", "3a", 0, 0, 0], ["Bi", "3a", 0, 0, 0.2113], ["Bi", "3a", 0, 0, 0.7272], ["Sn", "3a", 0, 0, 0.5274], ["S", "9b", 0.0311, 0.3449, 0.1231], ["S", "9b", 0.0894, 0.7219, 0.2843]], "relaxed_in": "r²SCAN+rVV10", "before_relaxation": {"source": "a calculated one from the Alexandria database", "space_group": "R3", "cell": {"a": 7.16, "c": 19.099}, "sites": [["Ba", "3a", 0, 0, 0], ["Bi", "3a", 0, 0, 0.2106], ["Bi", "3a", 0, 0, 0.7249], ["Sn", "3a", 0, 0, 0.5258], ["S", "9b", 0.0279, 0.3412, 0.1228], ["S", "9b", 0.089, 0.7194, 0.2827]]}}, "notes_on_the_results": {"notes": ["Through its 6 S, Ba shares a face with 1 Bi, edges with 3 Bi, and corners with 3 Bi and 6 Sn. Through its 6 S, Bi1 shares a face with 1 Ba, edges with 3 Sn, and corners with 3 Ba and 6 Bi (Bi–S–Bi 123 to 148°). Through its 6 S, Bi2 shares a face with 1 Sn, edges with 3 Ba, and corners with 6 Bi (Bi–S–Bi 123 to 148°) and 3 Sn. Through its 6 S, Sn shares a face with 1 Bi, edges with 3 Bi, and corners with 6 Ba and 3 Bi.", "The formation energy is relative to bcc Ba, rhombohedral Bi, grey Sn and orthorhombic S₈.", "No moments survive from a start with parallel spins.", "The band gap is indirect, from Γ to a point near k = (0.16, 0.42, 1). The least direct gap lies at a point near k = (0.58, −0.42, 0.83). Here k is in the reciprocal axes of the conventional cell."], "on_the_method": {"known_error": "On compounds with a large volume per atom in our tests, it missed measured formation enthalpies by 0.06 eV per atom and volumes by 1.7% on average. Its competing phases and elements may have used any of our builds. Put on one zero, their energies agreed within 0.13 meV per atom in nine of ten, but about one magnetic run in fifty ended in another state."}}, "run_times": {"relaxation_and_ground_state": ["The learned potential PET-MAD, first guess at the structure, which DFT may not use (10 atoms): 10 s on 4 vCPUs (AMD EPYC).", "r²SCAN+rVV10 single point, 3 runs (10 atoms): from 7 s (3×3×3 k-mesh) to 17 s (50 k-points, spin-polarised) on 4 vCPUs (AMD EPYC), summing to 40 s.", "r²SCAN+rVV10 relaxation (10 atoms, 50 k-points, 6 steps): 10 s on 16 vCPUs (AMD EPYC).", "r²SCAN+rVV10 single point with band energies, 2 runs (10 atoms, 50 k-points): 18 s (bands at 41 k-points) and 21 s (bands at 40 k-points) on 4 vCPUs.", "r²SCAN+rVV10 single point with band energies (10 atoms, 50 k-points, bands at 45 k-points): 9 s on 16 vCPUs (AMD EPYC).", "r²SCAN+rVV10+SOC single point with band energies, 2 runs (10 atoms, 3×3×3 k-mesh): 8 s (bands at 12 k-points) and 9 s (with a search for the band edges over many further k-points) on 16 vCPUs (AMD EPYC).", "Together these used 16 vCPU-minutes."]}}